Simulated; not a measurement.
{"formula": "Hf3Zr3MnTe2", "space_group": "P-62m", "property": "magnetocrystalline anisotropy and orbital moments", "method": {"name": "r²SCAN with spin–orbit coupling, in the projected form, by second variation, summed by tetrahedra", "program": "dft", "known_error": "On 20 ferromagnetic metals in our tests, given their measured structures and orders, it had the measured easy direction for 16 and the anisotropy constant within a factor of two for 10, but another order can reverse its sign. r²SCAN has no unique form for spins that can tilt. On 60 random magnets with small cells, in the DFT code but with smearing, older PAW data and coarser k-meshes, the spin–orbit part in its multicollinear form, which we trust less, differed from the projected form's by a median of 21%, and had the other sign for 6. In the projected form, second variation came within 10% of self-consistent runs for 56 of the 58 of those that had both."}, "notes": ["With so heavy an element, second variation can be a third off a self-consistent result.", "The anisotropy is for 0 K, and includes the dipolar energy. We haven't tested the orbital moments against measurements.", "The remaining notes are on the crystal's structure and ground state.", "r²SCAN can give a metal moments that are too large, or that the real one lacks, and can choose the wrong order."], "values": {"anisotropy_constant_MJ_per_m3": -1.91, "anisotropy_energy_meV_per_magnetic_atom": -2.3, "easy_plane_at_right_angles_to": "c", "direction_is_clear_of_the_k_point_error": true, "spin_magnetisation_T": 0.15, "orbital_moments_μB": {"spins along c": {"Hf": -0.033, "Zr": 0.008, "Mn": -0.019}, "spins along a": {"Hf": -0.016, "Zr": 0.0, "Mn": -0.035}}}, "structure": {"cell": {"a": 7.686, "c": 3.724}, "sites": [["Hf", "3f", 0.2379, 0, 0], ["Zr", "3g", 0.5925, 0, 0.5], ["Mn", "1b", 0, 0, 0.5], ["Te", "2c", "1/3", "2/3", 0]], "relaxed_in": "r²SCAN", "starting_structure": "a calculated one from the Open Quantum Materials Database"}, "ground_state": {"method": "r²SCAN", "program": "dft", "energy_above_hull_meV_per_atom": 5, "magnetic_order": "ferromagnetic"}, "notes_on_the_results": {"notes": ["Spin–orbit coupling is added to the collinear state by second variation. In r²SCAN the spin moments within atomic spheres are Hf −0.07, Zr 0.07, Mn 2.57 μB.", "The spins lie in the plane at right angles to c. Along c they cost 2.27 meV per magnetic atom more, so K = −1.91 MJ/m³, to within about 0.24 from the k-points and how they are summed.", "In meV per magnetic atom, the energy along a less that along c is made of −1.71 from spin–orbit coupling in second variation with smearing, −0.57 from removing the smearing and +0.01 from the dipolar fields between the atoms (without a sample's shape). Half the change in each element's spin–orbit energy is Hf −1.81, Zr +0.02, Mn +0.13, Te +0.02. That splits what two elements cause together equally between them, and would add up to the first part if second order were exact.", "Orbital moments are means over a site's atoms, projected on orthogonalised (Löwdin) atomic orbitals, in second variation, and positive where parallel to the atom's spin.", "The anisotropy field 2|K|/M would be 31.4 T, but no field, magnetic hardness or energy product is given as a value where μ₀M is under 0.2 T.", "The dipolar part is summed over the spin density of the run without spin–orbit coupling. It leaves out each atom's field on itself, taking an atom to be all the points that lie nearest to it. With touching spheres as the atoms, it would be +0.00 meV per magnetic atom, in place of +0.01.", "In its projected form, r²SCAN sees the spin density only along the direction that is being tested, so a tilt of the spins away from that direction has no exchange field.", "The finest k-mesh has 6,750 points. The directions' energies are summed on it by tetrahedra, which have no smearing but converge more slowly with the k-mesh. The density, the spin and orbital moments and the elements' shares have a Gaussian smearing of 0.1 eV. The PAW data and the cutoff, of 528 eV, are the defaults of the DFT code."]}, "run_times": {"this_property": ["r²SCAN single point (9 atoms, 250 k-points, spin-polarised): 48 s on 4 vCPUs (Intel Xeon).", "NumPy and SciPy, dipolar sum over the spin density: 8 s on 4 vCPUs (Intel Xeon).", "r²SCAN single point with force-theorem magnetic anisotropy, continued from the converged state, 2 runs (9 atoms, 250 k-points, spin-polarised): 6.0 min (2,000-point k-mesh for the non-self-consistent bands) and 11 min (6,750-point k-mesh for the non-self-consistent bands) on 4 vCPUs (Intel Xeon).", "Together these used 72 vCPU-minutes."]}}